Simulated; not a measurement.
{"material": "amorphous Si₇₃Al₂₀B₇ oxynitride with 65% N", "family": "silicate glasses and oxynitrides", "design": {"base": "Si", "second": "B", "second_percent": 7, "third": "Al", "third_percent": 20, "fourth": null, "fourth_percent": 0, "nitrogen": 65}, "nominal_atomic_percent": {"Al": 8.31, "B": 2.91, "N": 38.0, "O": 20.46, "Si": 30.32}, "method": "One cell of this glass, which learned potentials quenched from the melt and DFT then relaxed. One cell's values scatter about the glass's. Springs kept the hot anions from pairing. So fast a quench leaves more disorder than a real glass has, and the composition may really crystallise or unmix. VASP then calculated the cells in r²SCAN+rVV10 at one k-point, without spin. A cell counts as relaxed if no force is over 0.15 eV/Å. A learned potential proposes how the ions follow a strain or a field, and directions in which it slides are pinned. That can leave one cell's modulus a fifth too high. The moduli are Voigt's averages, an upper bound. Neighbours are counted within 1.32 times the cation's usual distance to its three nearest anions, and their means are over the cations. The mean bond length averages each kind of bond's median. The formation energy is from the elements' crystals and molecules, whose runs had their own cutoff and k-meshes, with no correction. The electrons' responses are plain r²SCAN's. The spectrum is of independent electrons on a finer mesh, with the empty bands raised by HSE06's shift. Tauc's line is fitted where α is 30,000 to 200,000 per cm, and no gap is given where it ends well below the cells' lowest transitions. The index is at 633 nm, from ε∞ in a finite field, with that spectrum's dispersion.", "check_against_measurements": {"summary": "Against measurements on dense films and bulk glasses of oxides and oxynitrides, this method's mean error, and its root-mean-square error in a change, were: density 1% low and 5% (45 cases); Young's modulus 18% low and 21% (29 cases); index 1% high and 3% (34 cases); dielectric constant κ 3% low and 37% (76 cases); Tauc gap 13% low and 23% (31 cases, and 1 with no value). Over amorphous materials of all sorts, they were 1% high and 2% for 50 bond lengths, and 1% high and 13% for 53 coordination numbers. No formation energy or thermal conductivity was compared.", "properties": {"density": {"bar": "met", "least_change_taken_as_resolved": "12%"}, "Young's modulus": {"bar": "missed, with an error in a change of 21% (23% among films), against a bar of 11% and 64% for predicting no change", "least_change_taken_as_resolved": "26%"}, "refractive index": {"bar": "missed, with an error in a change of 4.1% among films, against a bar of 3.5% and 19% for predicting no change", "least_change_taken_as_resolved": "7%"}, "dielectric constant κ": {"bar": "missed, with an error in a change of 37% (45% among films), against a bar of 15% and 90% for predicting no change", "least_change_taken_as_resolved": "57%"}, "Tauc gap": {"bar": "missed, with an error in a change of 23%, against a bar of 9% and 39% for predicting no change", "least_change_taken_as_resolved": "26%"}, "mean bond length": {"bar": "missed, with an error in a change of 2.7% among films, against a bar of 2% and 22% for predicting no change", "least_change_taken_as_resolved": "4%"}, "mean coordination number": {"bar": "missed, with an error in a change of 13% (15% among films), against a bar of 10% and 69% for predicting no change", "least_change_taken_as_resolved": "17%"}}}, "atoms_in_the_cell": {"Al": 9, "B": 3, "N": 38, "O": 21, "Si": 30}, "density_g_per_cm3": 2.835, "youngs_modulus_gpa": 182.861, "mean_coordination": 3.952, "mean_bond_length_angstrom": 1.725, "formation_energy_ev_per_atom": -1.652, "bulk_modulus_gpa": 118.688, "shear_modulus_gpa": 73.543, "failures": [], "structure_from_the_learned_potential": {"cubic_cell_side_angstrom": 10.52, "positions_angstrom": {"Al": [[2.17, 8.206, 10.435], [8.303, 7.71, 1.028], [8.613, 3.766, 2.446], [3.486, 5.559, 6.001], [2.078, 1.216, 2.842], [2.275, 7.11, 3.271], [5.418, 6.914, 2.405], [5.08, 8.979, 10.244], [4.939, 8.183, 4.941]], "B": [[8.935, 1.484, 9.884], [3.69, 1.969, 8.531], [0.154, 9.156, 3.739]], "N": [[6.49, 10.142, 10.292], [3.963, 1.387, 7.126], [4.734, 4.213, 5.604], [10.408, 6.309, 8.903], [0.773, 4.094, 9.11], [7.852, 0.508, 4.157], [9.615, 2.188, 2.621], [3.857, 3.504, 8.224], [9.474, 4.591, 0.733], [5.901, 4.381, 10.02], [5.264, 1.696, 4.375], [6.592, 3.318, 7.405], [3.97, 7.827, 3.492], [9.043, 0.575, 0.471], [7.136, 3.414, 3.626], [0.829, 3.931, 4.679], [7.867, 9.197, 2.101], [1.241, 2.363, 6.983], [10.022, 8.552, 7.251], [3.32, 9.665, 10.357], [8.374, 4.565, 8.588], [7.227, 5.438, 5.756], [6.869, 6.602, 1.153], [3.482, 0.036, 2.827], [7.611, 2.038, 9.603], [1.588, 5.436, 2.131], [9.443, 8.803, 4.416], [2.332, 1.569, 9.124], [0.852, 8.837, 9.325], [5.154, 7.201, 9.43], [4.593, 9.875, 5.485], [1.375, 1.042, 1.079], [0.121, 10.513, 3.113], [9.441, 5.224, 3.271], [4.332, 5.975, 1.208], [4.784, 1.791, 9.638], [6.764, 8.174, 4.591], [9.35, 3.936, 6.049]], "O": [[1.831, 10.204, 6.903], [2.308, 5.787, 7.333], [1.212, 8.344, 3.933], [2.33, 8.136, 1.658], [10.468, 6.43, 5.538], [6.765, 7.663, 7.271], [3.177, 3.866, 0.246], [6.314, 0.518, 7.72], [2.242, 6.311, 10.042], [10.055, 1.784, 9.106], [5.645, 5.789, 3.709], [8.618, 8.154, 9.834], [10.129, 1.414, 5.332], [2.69, 5.619, 4.365], [4.464, 7.08, 6.4], [10.006, 7.207, 1.433], [6.722, 1.254, 1.935], [4.656, 9.179, 7.988], [5.067, 8.626, 1.476], [2.562, 1.14, 4.855], [2.554, 2.943, 2.924]], "Si": [[4.953, 3.224, 6.921], [9.739, 4.84, 9.583], [6.677, 1.731, 3.536], [7.402, 7.15, 5.832], [4.469, 3.489, 9.835], [6.288, 0.959, 9.326], [6.178, 4.58, 4.561], [10.285, 0.928, 1.611], [5.689, 6.029, 0.105], [5.25, 7.631, 7.825], [9.449, 1.057, 3.909], [2.353, 1.199, 6.459], [7.854, 9.288, 3.812], [1.439, 5.601, 8.652], [10.013, 5.028, 4.831], [0.853, 9.343, 7.753], [4.982, 10.468, 6.994], [0.132, 2.868, 5.801], [1.989, 4.302, 3.525], [2.444, 0.54, 10.433], [0.958, 2.49, 8.677], [2.866, 5.355, 0.853], [4.15, 0.524, 4.318], [9.888, 7.895, 8.956], [7.091, 3.575, 9.067], [10.258, 5.671, 1.843], [9.552, 7.767, 5.767], [7.934, 4.344, 6.89], [7.454, 0.011, 1.13], [3.685, 8.998, 2.262]]}}, "structure_relaxed_by_dft": {"cubic_cell_side_angstrom": 10.517, "positions_angstrom": {"Al": [[2.133, 8.195, 10.456], [8.352, 7.711, 0.99], [8.616, 3.777, 2.455], [3.474, 5.55, 6.007], [2.065, 1.229, 2.847], [2.275, 7.129, 3.296], [5.369, 6.925, 2.403], [5.067, 8.978, 10.222], [4.946, 8.173, 4.921]], "B": [[8.937, 1.471, 9.884], [3.683, 1.969, 8.535], [0.18, 9.165, 3.761]], "N": [[6.493, 10.119, 10.264], [3.988, 1.42, 7.11], [4.706, 4.177, 5.578], [10.41, 6.307, 8.895], [0.77, 4.086, 9.136], [7.853, 0.485, 4.104], [9.591, 2.187, 2.618], [3.842, 3.53, 8.236], [9.425, 4.617, 0.746], [5.903, 4.372, 10.036], [5.336, 1.608, 4.441], [6.566, 3.334, 7.412], [3.973, 7.85, 3.471], [9.04, 0.557, 0.48], [7.096, 3.408, 3.594], [0.825, 3.933, 4.684], [7.858, 9.164, 2.081], [1.241, 2.373, 6.986], [10.037, 8.571, 7.235], [3.314, 9.655, 10.456], [8.368, 4.573, 8.58], [7.199, 5.433, 5.755], [6.85, 6.637, 1.124], [3.487, 0.05, 2.814], [7.613, 2.037, 9.613], [1.574, 5.421, 2.139], [9.449, 8.791, 4.401], [2.331, 1.531, 9.102], [0.857, 8.855, 9.326], [5.13, 7.198, 9.413], [4.623, 9.874, 5.484], [1.378, 1.076, 1.081], [0.159, 0.017, 3.13], [9.422, 5.239, 3.285], [4.328, 5.96, 1.195], [4.782, 1.78, 9.631], [6.773, 8.167, 4.587], [9.334, 3.944, 6.05]], "O": [[1.871, 10.201, 6.883], [2.311, 5.801, 7.335], [1.246, 8.373, 3.982], [2.308, 8.108, 1.677], [10.489, 6.436, 5.541], [6.755, 7.684, 7.264], [3.171, 3.85, 0.269], [6.34, 0.52, 7.707], [2.233, 6.309, 10.055], [10.057, 1.768, 9.111], [5.659, 5.787, 3.675], [8.623, 8.147, 9.807], [10.097, 1.427, 5.346], [2.696, 5.63, 4.364], [4.464, 7.082, 6.384], [10.021, 7.213, 1.434], [6.676, 1.218, 1.919], [4.643, 9.202, 8.0], [5.086, 8.592, 1.459], [2.589, 1.149, 4.853], [2.583, 2.944, 2.962]], "Si": [[4.924, 3.215, 6.932], [9.732, 4.845, 9.578], [6.717, 1.717, 3.498], [7.413, 7.139, 5.842], [4.459, 3.483, 9.841], [6.296, 0.96, 9.32], [6.158, 4.582, 4.559], [10.286, 0.931, 1.603], [5.648, 6.015, 0.068], [5.238, 7.647, 7.81], [9.466, 1.058, 3.912], [2.36, 1.217, 6.469], [7.874, 9.25, 3.796], [1.437, 5.59, 8.653], [10.012, 5.037, 4.845], [0.872, 9.366, 7.754], [4.997, 10.488, 7.0], [0.124, 2.88, 5.814], [1.99, 4.306, 3.539], [2.452, 0.555, 10.448], [0.958, 2.478, 8.685], [2.842, 5.34, 0.855], [4.115, 0.494, 4.317], [9.901, 7.898, 8.922], [7.096, 3.572, 9.07], [10.251, 5.675, 1.859], [9.555, 7.767, 5.77], [7.915, 4.342, 6.89], [7.447, 10.511, 1.105], [3.675, 9.012, 2.2]]}}, "run_times": ["melt and quench on the learned potential PET-MAD-S 1.6 (with VASP's single points, to correct its pressure), 6 runs (99 to 101 atoms): 6,069 to 8,534 s each on 4 vCPUs (AMD EPYC, Intel Xeon).", "r²SCAN+rVV10 relaxation in VASP, 6 runs (99 to 101 atoms): 168 to 601 s each on 16 vCPUs (AMD EPYC, Intel Xeon).", "r²SCAN response to a field in VASP, 4 runs (99 to 101 atoms): 397 to 1,093 s each on 16 vCPUs (AMD EPYC, Intel Xeon).", "r²SCAN+rVV10 force constants in VASP, 4 runs (99 to 101 atoms): 351 to 1,055 s each on 16 vCPUs (AMD EPYC, Intel Xeon).", "r²SCAN+rVV10 elastic constants in VASP, 6 runs (99 to 101 atoms): 677 to 3,846 s each on 16 vCPUs (AMD EPYC, Intel Xeon).", "HSE06 levels in VASP, 4 runs (99 to 101 atoms): 71 to 164 s each on 16 vCPUs (AMD EPYC, Intel Xeon).", "r²SCAN optical spectrum in VASP, 4 runs (99 to 101 atoms): 468 to 707 s each on 16 vCPUs (AMD EPYC)."]}